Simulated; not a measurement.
{"formula": "HfCo5Al4", "space_group": "P4/mmm", "property": "relaxed structure and formation energy", "method": {"name": "r²SCAN", "program": "dft", "known_error": "On magnetic metals in our tests, it missed measured formation enthalpies by 0.08 eV per atom and volumes by 2% on average. Its competing phases and elements may have used any of our builds. Put on one zero, their energies agreed within 0.13 meV per atom in nine of ten, but about one magnetic run in fifty ended in another state."}, "notes": ["A learned potential took the relaxation's first steps, and DFT finished it. No distortion of lower symmetry was looked for, except any that an order of spins or orbitals brings, so the crystal may be unstable against one.", "The values with spin–orbit coupling rest on a further run, with no atom moved and the spins started along c. All the others leave it out.", "The hull is built from a list of measured and predicted phases of these elements, in the same method. Most of those were relaxed by a learned potential and then loosely by DFT, which in a few left the potential's cell as it was.", "In our tests the cohesive energies of 22 transition metals missed by 0.4 eV per atom on average, and a compound carries its elements' errors in proportion.", "The states at the Fermi level are averaged over about 0.1 eV.", "A label such as Co1 counts that element's sites, in the structure's order.", "The formation energy is relative to hcp Hf, ferromagnetic fcc Co (lower in r²SCAN than its usual form) and fcc Al.", "Our list of phases has no other structure of this formula, so none was compared.", "r²SCAN puts the magnetic metals Cr, Fe and Co too low in energy beside many of their compounds, so one that has been made can seem unstable, most of all where that element is among its competing phases. In our tests, the formation energies of CoSb, Co₂P, Zr₂Co, HfCo₂, FeGe, FeSi and Cr₃Si lay about 0.1 to 0.2 eV per atom above measured ones, but those of Pt's alloys with Cr or Fe (CrPt₃, FePt, FePt₃ and Fe₃Pt) lay about as far below.", "r²SCAN can give a metal moments that are too large, or that the real one lacks, and can choose the wrong order."], "caution": "Some of these results are doubtful; see the notes after them.", "values": {"formation_energy_eV_per_atom": -0.466, "energy_above_hull_meV_per_atom": 78, "cohesive_energy_eV_per_atom": 4.9, "band_gap_eV": 0.0, "states_at_fermi_level_per_eV_per_atom": 0.26, "unenhanced_sommerfeld_coefficient_mJ_per_K2_per_mol_of_atoms": 0.62, "density_g_per_cm3": 7.81, "volume_Å3_per_atom": 12.35, "magnetic_order": "antiferromagnetic", "kind_of_order_is_decided_in_this_method": true, "net_moment_μB_per_formula_unit": 0.0, "formation_energy_with_spin_orbit_eV_per_atom": -0.468, "band_gap_with_spin_orbit_eV": 0.0, "states_at_fermi_level_with_spin_orbit_per_eV_per_atom": 0.26, "dimensions_of_bonding": 3, "is_polar": false, "nearest_neighbours_Å": {"Co–Al": 2.48, "Hf–Co": 2.66}, "neighbours": {"Hf": "8 Co at 2.66 Å, 4 Hf at 2.90 Å and 2 Al at 3.13 Å", "Co1": "8 Al at 2.48 Å and 6 Co (2 at 2.78 and 4 at 2.90 Å)", "Co2": "4 Al at 2.50 Å, 4 Hf at 2.66 Å and 5 Co (1 at 2.84 and 4 at 2.90 Å)", "Co3": "8 Al (4 at 2.48 and 4 at 2.49 Å) and 6 Co (1 at 2.78, 1 at 2.84 and 4 at 2.90 Å)", "Al1": "8 Co (4 at 2.49 and 4 at 2.50 Å), 5 Al (1 at 2.80 and 4 at 2.90 Å) and 1 Hf at 3.13 Å", "Al2": "8 Co at 2.48 Å and 6 Al (2 at 2.80 and 4 at 2.90 Å)"}, "lowest_mixture_of_other_formulas": [{"formula": "CoAl", "space_group": "Pm-3m", "share_of_atoms": 0.6, "formation_energy_eV_per_atom": -0.537, "structure_is_from": "the Materials Project"}, {"formula": "Co2HfAl", "space_group": "Fm-3m", "share_of_atoms": 0.4, "formation_energy_eV_per_atom": -0.554, "structure_is_from": "the Materials Project"}], "energy_above_that_mixture_meV_per_atom": 78}, "structure": {"cell": {"a": 2.904, "c": 14.645}, "sites": [["Hf", "1a", 0, 0, 0], ["Co", "1d", 0.5, 0.5, 0.5], ["Co", "2h", 0.5, 0.5, 0.116], ["Co", "2h", 0.5, 0.5, 0.3101], ["Al", "2g", 0, 0, 0.2135], ["Al", "2g", 0, 0, 0.4045]], "relaxed_in": "r²SCAN", "before_relaxation": {"source": "a calculated one from the Alexandria database", "space_group": "P4/mmm", "cell": {"a": 2.863, "c": 15.138}, "sites": [["Hf", "1a", 0, 0, 0], ["Co", "1d", 0.5, 0.5, 0.5], ["Co", "2h", 0.5, 0.5, 0.12], ["Co", "2h", 0.5, 0.5, 0.3118], ["Al", "2g", 0, 0, 0.2139], ["Al", "2g", 0, 0, 0.4051]]}}, "notes_on_the_results": {"notes": ["In its magnetic order, a distortion strains the crystal by up to 1.5%, which is averaged out in the structure that is given.", "Its electrons could fill whole bands, but these overlap the next by at least 0.76 eV."]}, "run_times": {"relaxation_and_ground_state": ["The learned potential PET-OMat, first guess at the structure, which DFT may not use (10 atoms): 10 s on 4 vCPUs (AMD EPYC).", "r²SCAN single point, 13 runs (10 atoms): from 10 s (392 k-points, light settings) to 67 s (392 k-points, spin-polarised, light settings) on 4 vCPUs, summing to 6.8 min.", "r²SCAN single point, 23 runs (spin-polarised): from 13 s (20 atoms, 196 k-points, light settings) to 98 s (20 atoms, 392 k-points) on 16 vCPUs, summing to 10 min.", "r²SCAN relaxation, 4 runs (spin-polarised): from 33 s (10 atoms, 324 k-points, 7 steps) to 44 s (20 atoms, 243 k-points, 6 steps) on 16 vCPUs, summing to 2.5 min.", "r²SCAN single point (20 atoms, 196 k-points, spin-polarised, light settings): 37 s on 16 vCPUs (Intel Xeon).", "r²SCAN single point with band energies (20 atoms, 392 k-points, bands at 188 k-points, spin-polarised): 65 s on 16 vCPUs (AMD EPYC).", "r²SCAN single point with density of states (20 atoms, 72 k-points, 576-point k-mesh for the density of states, spin-polarised): 32 s on 16 vCPUs (AMD EPYC).", "r²SCAN+SOC single point with density of states (20 atoms, 72 k-points, 576-point k-mesh for the density of states): 1.9 min on 16 vCPUs (AMD EPYC).", "Together these used 5.0 vCPU-hours."]}}